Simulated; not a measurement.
{"material": "amorphous Si₀.₇Ga₀.₃O₁.₁₃N₀.₄₈ on 4H-SiC", "family": "amorphous insulators on GaN and silicon carbide", "design": {"channel": "4H-SiC", "host": "Si", "guest": "Ga", "share": 0.3, "nitrogen": 0.3}, "what": "one periodic stack of amorphous Si₀.₇Ga₀.₃O₁.₁₃N₀.₄₈ and 4H-SiC(0001), with two interfaces", "formula": "Ga14C120H24N26O60Si153", "method": "Quenched from the melt with the learned potential PET-MAD, and partly relaxed in r²SCAN with the channel's inner planes held. The barriers use this stack's line-up, HSE06 edges for the channel, and dielectric-dependent PBE0 edges for the vibrating glass. The channel is two mirrored halves, whose backs are capped with hydrogen and face each other across a gap.", "check_against_measurements": {"summary": "Barriers for holes were compared with 18 photoemission values from three groups, mostly of simple oxides on GaN. A change of insulator within one group's values was 0.63 eV off, against 1.03 eV for predicting no change, but among the metal oxides alone it was hardly better than predicting no change. Barriers for electrons failed the same check (1.6 eV off, no better than no change), and oxynitrides, the interface's own dipole and the other properties are unchecked.", "properties": {"barrier for holes": {"bar": "missed, with an error in a change of 0.63 eV, where 0.5 was allowed and predicting no change gives 1.03", "least_change_taken_as_resolved": "0.65 eV"}}, "failed": {"barrier for electrons": "an error in a change of 1.63 eV, against a bar of 0.50 and 1.60 for predicting no change"}}, "known_limit": "Against 12 measured cases on GaN and SiC, ten of this method's conduction edges were within about 0.8 eV, as often high as low. MgO's was about 3 eV too low, and that of an oxide of Al and Ti 1.5 eV too high. So a change in the barrier for electrons between insulators was no better than predicting none.", "caveats": ["By our own rule, a cell is partly crystallised if its cations' strongest Bragg peak is over half a perfect crystal's. Glassy ones have 0.15 to 0.4 of it, and some lie between.", "The hybrid's gaps of these glasses can miss those of real films by about 2 eV either way. Silica's is 9.9 eV against a measured 8.9 (Afanas'ev and Stesmans, 2000), and MgO's barriers on GaN are 2.3 eV for holes and 0.1 for electrons, against a measured 1.2 and 2.8 (Supardan and colleagues, 2019)."], "against_photoemission": "This very pair wasn't compared. In the check's SiO₂ on 4H-SiC, the insulator's conduction edge over the channel's valence edge is 0.13 eV above one group's measured value, and the barrier for holes is 0.88 eV above one group's measured value. Nitrogen moves the valence edge, and this design may miss by another amount.", "quench_ps": 13.8, "partly_crystallised": false, "strongest_bragg_peak_of_the_cations": 0.159, "barriers_ev": {"electrons": 1.197, "holes": 1.666}, "r2scan_gap_at_one_k_point_ev": 1.724, "largest_force_left_ev_angstrom": 0.058, "structure_from_learned_potential": {"lattice_angstrom": [[9.228, 5.328, 0.0], [-9.228, 5.328, 0.0], [0.0, 0.0, 47.613]], "sites_fractional": [["Si", 0.9954, 0.5033, 0.5744], ["Si", 0.1663, 0.8365, 0.5739], ["Si", 0.9947, 0.0014, 0.5751], ["Si", 0.1607, 0.3389, 0.5749], ["Si", 0.3344, 0.6668, 0.576], ["Si", 0.3361, 0.168, 0.5756], ["Si", 0.4949, 0.4943, 0.5766], ["Si", 0.6658, 0.8407, 0.5746], ["Si", 0.4963, 0.0007, 0.574], ["Si", 0.6676, 0.3414, 0.5749], ["Si", 0.8383, 0.6717, 0.5777], ["Si", 0.8375, 0.1781, 0.5754], ["C", 0.1688, 0.6702, 0.5625], ["C", 0.3333, 0.0024, 0.5611], ["C", 0.1659, 0.1696, 0.5644], ["C", 0.332, 0.5007, 0.5625], ["C", 0.4989, 0.8358, 0.5622], ["C", 0.4987, 0.3341, 0.5613], ["C", 0.6659, 0.6699, 0.5655], ["C", 0.8307, 0.0052, 0.5619], ["C", 0.6655, 0.1697, 0.5637], ["C", 0.8306, 0.5066, 0.5614], ["C", 0.9993, 0.8372, 0.5623], ["C", 0.9988, 0.3367, 0.5603], ["Si", 0.1672, 0.667, 0.5228], ["Si", 0.3337, 0.0006, 0.5219], ["Si", 0.1667, 0.1674, 0.5232], ["Si", 0.3328, 0.4998, 0.5228], ["Si", 0.4997, 0.8335, 0.5223], ["Si", 0.4996, 0.3335, 0.5224], ["Si", 0.6667, 0.6669, 0.5236], ["Si", 0.8327, 0.0009, 0.5223], ["Si", 0.6666, 0.1674, 0.5229], ["Si", 0.8327, 0.5016, 0.5225], ["Si", 0.9994, 0.8334, 0.5227], ["Si", 0.9998, 0.3337, 0.5219], ["C", 0.1667, 0.5, 0.5096], ["C", 0.3333, 0.8333, 0.5096], ["C", 0.1667, 1.0, 0.5096], ["C", 0.3333, 0.3333, 0.5096], ["C", 0.5, 0.6667, 0.5096], ["C", 0.5, 0.1667, 0.5096], ["C", 0.6667, 0.5, 0.5096], ["C", 0.8333, 0.8333, 0.5096], ["C", 0.6667, 1.0, 0.5096], ["C", 0.8333, 0.3333, 0.5096], ["C", 0.0, 0.6667, 0.5096], ["C", 0.0, 0.1667, 0.5096], ["Si", 0.1667, 0.5, 0.4698], ["Si", 0.3333, 0.8333, 0.4698], ["Si", 0.1667, 1.0, 0.4698], ["Si", 0.3333, 0.3333, 0.4698], ["Si", 0.5, 0.6667, 0.4698], ["Si", 0.5, 0.1667, 0.4698], ["Si", 0.6667, 0.5, 0.4698], ["Si", 0.8333, 0.8333, 0.4698], ["Si", 0.6667, 1.0, 0.4698], ["Si", 0.8333, 0.3333, 0.4698], ["Si", 0.0, 0.6667, 0.4698], ["Si", 0.0, 0.1667, 0.4698], ["C", 0.1667, 0.6667, 0.4565], ["C", 0.3333, 0.0, 0.4565], ["C", 0.1667, 0.1667, 0.4565], ["C", 0.3333, 0.5, 0.4565], ["C", 0.5, 0.8333, 0.4565], ["C", 0.5, 0.3333, 0.4565], ["C", 0.6667, 0.6667, 0.4565], ["C", 0.8333, 0.0, 0.4565], ["C", 0.6667, 0.1667, 0.4565], ["C", 0.8333, 0.5, 0.4565], ["C", 0.0, 0.8333, 0.4565], ["C", 0.0, 0.3333, 0.4565], ["Si", 0.1667, 0.6667, 0.4169], ["Si", 0.3333, 0.0, 0.4169], ["Si", 0.1667, 0.1667, 0.4169], ["Si", 0.3333, 0.5, 0.4169], ["Si", 0.5, 0.8333, 0.4169], ["Si", 0.5, 0.3333, 0.4169], ["Si", 0.6667, 0.6667, 0.4169], ["Si", 0.8333, 0.0, 0.4169], ["Si", 0.6667, 0.1667, 0.4169], ["Si", 0.8333, 0.5, 0.4169], ["Si", 0.0, 0.8333, 0.4169], ["Si", 0.0, 0.3333, 0.4169], ["C", 1.0, 0.5, 0.4038], ["C", 0.1667, 0.8333, 0.4038], ["C", 0.0, 0.0, 0.4038], ["C", 0.1667, 0.3333, 0.4038], ["C", 0.3333, 0.6667, 0.4038], ["C", 0.3333, 0.1667, 0.4038], ["C", 0.5, 0.5, 0.4038], ["C", 0.6667, 0.8333, 0.4038], ["C", 0.5, 1.0, 0.4038], ["C", 0.6667, 0.3333, 0.4038], ["C", 0.8333, 0.6667, 0.4038], ["C", 0.8333, 0.1667, 0.4038], ["Si", 1.0, 0.5, 0.364], ["Si", 0.1667, 0.8333, 0.364], ["Si", 0.0, 0.0, 0.364], ["Si", 0.1667, 0.3333, 0.364], ["Si", 0.3333, 0.6667, 0.364], ["Si", 0.3333, 0.1667, 0.364], ["Si", 0.5, 0.5, 0.364], ["Si", 0.6667, 0.8333, 0.364], ["Si", 0.5, 1.0, 0.364], ["Si", 0.6667, 0.3333, 0.364], ["Si", 0.8333, 0.6667, 0.364], ["Si", 0.8333, 0.1667, 0.364], ["C", 0.1667, 0.6667, 0.3508], ["C", 0.3333, 0.0, 0.3508], ["C", 0.1667, 0.1667, 0.3508], ["C", 0.3333, 0.5, 0.3508], ["C", 0.5, 0.8333, 0.3508], ["C", 0.5, 0.3333, 0.3508], ["C", 0.6667, 0.6667, 0.3508], ["C", 0.8333, 0.0, 0.3508], ["C", 0.6667, 0.1667, 0.3508], ["C", 0.8333, 0.5, 0.3508], ["C", 0.0, 0.8333, 0.3508], ["C", 0.0, 0.3333, 0.3508], ["H", 0.1667, 0.6667, 0.3283], ["H", 0.3333, 0.0, 0.3283], ["H", 0.1667, 0.1667, 0.3283], ["H", 0.3333, 0.5, 0.3283], ["H", 0.5, 0.8333, 0.3283], ["H", 0.5, 0.3333, 0.3283], ["H", 0.6667, 0.6667, 0.3283], ["H", 0.8333, 0.0, 0.3283], ["H", 0.6667, 0.1667, 0.3283], ["H", 0.8333, 0.5, 0.3283], ["H", 0.0, 0.8333, 0.3283], ["H", 0.0, 0.3333, 0.3283], ["Si", 0.0031, 0.5074, 0.0013], ["Si", 0.1673, 0.8391, 0.0], ["Si", 0.0008, 0.003, 0.9988], ["Si", 0.1643, 0.3382, 0.9982], ["Si", 0.339, 0.6729, 0.9977], ["Si", 0.3396, 0.1718, 0.9992], ["Si", 0.4981, 0.4984, 0.9996], ["Si", 0.6655, 0.8349, 0.001], ["Si", 0.5059, 0.0022, 0.9984], ["Si", 0.6683, 0.3377, 0.0006], ["Si", 0.832, 0.6712, 0.003], ["Si", 0.8381, 0.1743, 0.9986], ["C", 0.1722, 0.6738, 0.0125], ["C", 0.3369, 0.0037, 0.012], ["C", 0.1688, 0.1703, 0.0109], ["C", 0.3328, 0.5023, 0.0116], ["C", 0.5018, 0.836, 0.0133], ["C", 0.5008, 0.3353, 0.0141], ["C", 0.6635, 0.667, 0.0138], ["C", 0.8345, 0.0042, 0.0125], ["C", 0.6701, 0.1704, 0.0123], ["C", 0.8343, 0.5048, 0.0142], ["C", 0.0007, 0.8373, 0.0137], ["C", 0.0016, 0.338, 0.0134], ["Si", 0.1683, 0.6683, 0.0525], ["Si", 0.3343, 0.0008, 0.0524], ["Si", 0.167, 0.1674, 0.052], ["Si", 0.3329, 0.5003, 0.0521], ["Si", 0.5001, 0.8337, 0.0527], ["Si", 0.4998, 0.3334, 0.0531], ["Si", 0.6654, 0.6662, 0.0534], ["Si", 0.8335, 0.0012, 0.0525], ["Si", 0.6673, 0.1669, 0.0523], ["Si", 0.8332, 0.5005, 0.0535], ["Si", 0.0004, 0.8343, 0.0533], ["Si", 0.0003, 0.3338, 0.0528], ["C", 0.1667, 0.5, 0.066], ["C", 0.3333, 0.8333, 0.066], ["C", 0.1667, 1.0, 0.066], ["C", 0.3333, 0.3333, 0.066], ["C", 0.5, 0.6667, 0.066], ["C", 0.5, 0.1667, 0.066], ["C", 0.6667, 0.5, 0.066], ["C", 0.8333, 0.8333, 0.066], ["C", 0.6667, 1.0, 0.066], ["C", 0.8333, 0.3333, 0.066], ["C", 0.0, 0.6667, 0.066], ["C", 0.0, 0.1667, 0.066], ["Si", 0.1667, 0.5, 0.1058], ["Si", 0.3333, 0.8333, 0.1058], ["Si", 0.1667, 1.0, 0.1058], ["Si", 0.3333, 0.3333, 0.1058], ["Si", 0.5, 0.6667, 0.1058], ["Si", 0.5, 0.1667, 0.1058], ["Si", 0.6667, 0.5, 0.1058], ["Si", 0.8333, 0.8333, 0.1058], ["Si", 0.6667, 1.0, 0.1058], ["Si", 0.8333, 0.3333, 0.1058], ["Si", 0.0, 0.6667, 0.1058], ["Si", 0.0, 0.1667, 0.1058], ["C", 0.1667, 0.6667, 0.119], ["C", 0.3333, 0.0, 0.119], ["C", 0.1667, 0.1667, 0.119], ["C", 0.3333, 0.5, 0.119], ["C", 0.5, 0.8333, 0.119], ["C", 0.5, 0.3333, 0.119], ["C", 0.6667, 0.6667, 0.119], ["C", 0.8333, 0.0, 0.119], ["C", 0.6667, 0.1667, 0.119], ["C", 0.8333, 0.5, 0.119], ["C", 0.0, 0.8333, 0.119], ["C", 0.0, 0.3333, 0.119], ["Si", 0.1667, 0.6667, 0.1587], ["Si", 0.3333, 0.0, 0.1587], ["Si", 0.1667, 0.1667, 0.1587], ["Si", 0.3333, 0.5, 0.1587], ["Si", 0.5, 0.8333, 0.1587], ["Si", 0.5, 0.3333, 0.1587], ["Si", 0.6667, 0.6667, 0.1587], ["Si", 0.8333, 0.0, 0.1587], ["Si", 0.6667, 0.1667, 0.1587], ["Si", 0.8333, 0.5, 0.1587], ["Si", 0.0, 0.8333, 0.1587], ["Si", 0.0, 0.3333, 0.1587], ["C", 1.0, 0.5, 0.1718], ["C", 0.1667, 0.8333, 0.1718], ["C", 0.0, 0.0, 0.1718], ["C", 0.1667, 0.3333, 0.1718], ["C", 0.3333, 0.6667, 0.1718], ["C", 0.3333, 0.1667, 0.1718], ["C", 0.5, 0.5, 0.1718], ["C", 0.6667, 0.8333, 0.1718], ["C", 0.5, 1.0, 0.1718], ["C", 0.6667, 0.3333, 0.1718], ["C", 0.8333, 0.6667, 0.1718], ["C", 0.8333, 0.1667, 0.1718], ["Si", 1.0, 0.5, 0.2115], ["Si", 0.1667, 0.8333, 0.2115], ["Si", 0.0, 0.0, 0.2115], ["Si", 0.1667, 0.3333, 0.2115], ["Si", 0.3333, 0.6667, 0.2115], ["Si", 0.3333, 0.1667, 0.2115], ["Si", 0.5, 0.5, 0.2115], ["Si", 0.6667, 0.8333, 0.2115], ["Si", 0.5, 1.0, 0.2115], ["Si", 0.6667, 0.3333, 0.2115], ["Si", 0.8333, 0.6667, 0.2115], ["Si", 0.8333, 0.1667, 0.2115], ["C", 0.1667, 0.6667, 0.2248], ["C", 0.3333, 0.0, 0.2248], ["C", 0.1667, 0.1667, 0.2248], ["C", 0.3333, 0.5, 0.2248], ["C", 0.5, 0.8333, 0.2248], ["C", 0.5, 0.3333, 0.2248], ["C", 0.6667, 0.6667, 0.2248], ["C", 0.8333, 0.0, 0.2248], ["C", 0.6667, 0.1667, 0.2248], ["C", 0.8333, 0.5, 0.2248], ["C", 0.0, 0.8333, 0.2248], ["C", 0.0, 0.3333, 0.2248], ["H", 0.1667, 0.6667, 0.2472], ["H", 0.3333, 0.0, 0.2472], ["H", 0.1667, 0.1667, 0.2472], ["H", 0.3333, 0.5, 0.2472], ["H", 0.5, 0.8333, 0.2472], ["H", 0.5, 0.3333, 0.2472], ["H", 0.6667, 0.6667, 0.2472], ["H", 0.8333, 0.0, 0.2472], ["H", 0.6667, 0.1667, 0.2472], ["H", 0.8333, 0.5, 0.2472], ["H", 0.0, 0.8333, 0.2472], ["H", 0.0, 0.3333, 0.2472], ["Si", 0.8435, 0.0312, 0.6243], ["Ga", 0.6905, 0.3645, 0.8327], ["O", 0.9673, 0.8642, 0.6565], ["O", 0.5879, 0.2733, 0.7133], ["O", 0.6728, 0.8198, 0.966], ["N", 0.74, 0.3078, 0.7669], ["O", 0.6676, 0.8877, 0.6126], ["O", 0.1262, 0.1391, 0.8034], ["O", 0.0086, 0.5184, 0.8742], ["N", 0.9767, 0.9764, 0.9632], ["O", 0.7455, 0.7669, 0.8405], ["O", 0.0093, 0.1611, 0.9207], ["O", 0.752, 0.3175, 0.8947], ["O", 0.1462, 0.3606, 0.6099], ["O", 0.9323, 0.8458, 0.7996], ["O", 0.4145, 0.9785, 0.7075], ["N", 0.6665, 0.356, 0.9648], ["O", 0.7778, 0.1229, 0.8354], ["Si", 0.3208, 0.8278, 0.8327], ["Si", 0.8949, 0.6978, 0.6454], ["Si", 0.0006, 0.2735, 0.943], ["O", 0.282, 0.8976, 0.8061], ["Ga", 0.2668, 0.9119, 0.7691], ["O", 0.8131, 0.7662, 0.7494], ["Si", 0.717, 0.7783, 0.7249], ["O", 0.1022, 0.1134, 0.6837], ["O", 0.4655, 0.9657, 0.6109], ["O", 0.8572, 0.1901, 0.7371], ["O", 0.1431, 0.3363, 0.9637], ["O", 0.1807, 0.8617, 0.6079], ["Ga", 0.5622, 0.7153, 0.8296], ["O", 0.3115, 0.7615, 0.7529], ["Ga", 0.2379, 0.4894, 0.8408], ["O", 0.0222, 0.4103, 0.6573], ["Si", 0.1237, 0.1545, 0.8386], ["Si", 0.4418, 0.3695, 0.8451], ["Ga", 0.4462, 0.8397, 0.9402], ["O", 0.3464, 0.5709, 0.7313], ["N", 0.5287, 0.6622, 0.7899], ["Si", 0.3155, 0.9894, 0.625], ["N", 0.8606, 0.1881, 0.6122], ["O", 0.995, 0.518, 0.9678], ["N", 0.5021, 0.8664, 0.8287], ["Si", 0.2161, 0.617, 0.7315], ["N", 0.0334, 0.9809, 0.8508], ["O", 0.1162, 0.2382, 0.7513], ["N", 0.9753, 0.4904, 0.6082], ["Si", 0.2022, 0.2901, 0.6873], ["O", 0.6698, 0.0282, 0.784], ["N", 0.3081, 0.9067, 0.8629], ["Si", 0.4664, 0.1187, 0.7249], ["N", 0.0772, 0.2951, 0.8418], ["O", 0.0917, 0.3327, 0.7031], ["O", 0.8333, 0.8835, 0.7015], ["N", 0.3714, 0.6721, 0.6119], ["Si", 0.4909, 0.8315, 0.6269], ["O", 0.9589, 0.9953, 0.609], ["Ga", 0.6893, 0.4271, 0.6765], ["O", 0.6505, 0.3441, 0.6089], ["O", 0.4952, 0.4767, 0.965], ["Si", 0.5103, 0.3407, 0.952], ["O", 0.156, 0.8554, 0.9657], ["Si", 0.0217, 0.5396, 0.6777], ["Si", 0.5868, 0.2894, 0.893], ["Ga", 0.9386, 0.4686, 0.7807], ["O", 0.5814, 0.1665, 0.8164], ["N", 0.4145, 0.1009, 0.7577], ["N", 0.0613, 0.476, 0.747], ["Si", 0.4144, 0.9382, 0.8925], ["Si", 0.6235, 0.0351, 0.8183], ["O", 0.5178, 0.9958, 0.9649], ["Si", 0.8164, 0.8241, 0.9535], ["O", 0.7386, 0.597, 0.6592], ["N", 0.4238, 0.5228, 0.8444], ["N", 0.5865, 0.3737, 0.8623], ["N", 0.1933, 0.6375, 0.8319], ["Si", 0.0349, 0.3109, 0.7348], ["O", 0.8543, 0.0309, 0.6574], ["Ga", 0.7805, 0.3651, 0.7289], ["Si", 0.4402, 0.4882, 0.726], ["Si", 0.944, 0.9721, 0.6766], ["O", 0.3668, 0.1914, 0.9643], ["O", 0.8236, 0.6804, 0.9668], ["O", 0.5287, 0.887, 0.9028], ["Si", 0.9132, 0.8248, 0.8338], ["O", 0.8947, 0.5741, 0.9171], ["O", 0.8597, 0.1907, 0.9641], ["Ga", 0.332, 0.4885, 0.6286], ["O", 0.2687, 0.4145, 0.7915], ["Ga", 0.5308, 0.2428, 0.784], ["O", 0.5274, 0.3517, 0.9182], ["O", 0.267, 0.3832, 0.6597], ["Ga", 0.3273, 0.8346, 0.6811], ["N", 0.2882, 0.2134, 0.8535], ["O", 0.8994, 0.6099, 0.7749], ["O", 0.0938, 0.8642, 0.7545], ["Si", 0.914, 0.4496, 0.9022], ["O", 0.8614, 0.6917, 0.6114], ["N", 0.952, 0.2559, 0.7904], ["Si", 0.9385, 0.7751, 0.7701], ["O", 0.6179, 0.846, 0.7349], ["N", 0.1819, 0.6523, 0.6975], ["O", 0.4798, 0.835, 0.6597], ["Ga", 0.2079, 0.0145, 0.8706], ["Ga", 0.8377, 0.5143, 0.9522], ["O", 0.4668, 0.4317, 0.7558], ["O", 0.3566, 0.6832, 0.964], ["Si", 0.1203, 0.2608, 0.7851], ["Si", 0.9925, 0.3668, 0.6243], ["O", 0.3012, 0.9542, 0.6569], ["Si", 0.9248, 0.2713, 0.8265], ["O", 0.8471, 0.8602, 0.9203], ["N", 0.471, 0.4541, 0.6119], ["N", 0.3607, 0.1558, 0.6119], ["Si", 0.7952, 0.1783, 0.7698], ["O", 0.3464, 0.3438, 0.7072], ["O", 0.4854, 0.1162, 0.894], ["N", 0.2985, 0.8536, 0.9199], ["O", 0.525, 0.3055, 0.6578], ["N", 0.8562, 0.4524, 0.6955], ["Si", 0.2008, 0.911, 0.9343], ["Si", 0.0203, 0.5867, 0.8435], ["Si", 0.4496, 0.4801, 0.7882], ["O", 0.5985, 0.6094, 0.7133], ["N", 0.8945, 0.4249, 0.8237], ["O", 0.9604, 0.6982, 0.841], ["O", 0.9937, 0.3851, 0.9211], ["N", 0.5128, 0.3808, 0.8078], ["Si", 0.0066, 0.0122, 0.9271], ["Ga", 0.4897, 0.7612, 0.7633], ["O", 0.011, 0.6512, 0.6559], ["Si", 0.5035, 0.3218, 0.6249], ["N", 0.145, 0.9972, 0.9131]]}, "structure_after_r2scan": {"lattice_angstrom": [[9.228, 5.328, 0.0], [-9.228, 5.328, 0.0], [0.0, 0.0, 47.613]], "sites_fractional": [["Si", 0.9951, 0.4983, 0.5751], ["Si", 0.1655, 0.8324, 0.5743], ["Si", 0.994, 0.9964, 0.5752], ["Si", 0.1607, 0.3338, 0.5749], ["Si", 0.3332, 0.6612, 0.5763], ["Si", 0.3355, 0.163, 0.5763], ["Si", 0.4952, 0.4897, 0.5771], ["Si", 0.6655, 0.8357, 0.5747], ["Si", 0.4956, 0.9957, 0.5743], ["Si", 0.6671, 0.3363, 0.5754], ["Si", 0.8384, 0.6665, 0.5774], ["Si", 0.8366, 0.1722, 0.5757], ["C", 0.1677, 0.6661, 0.5629], ["C", 0.3328, 0.9982, 0.5614], ["C", 0.1655, 0.1652, 0.5646], ["C", 0.3319, 0.4962, 0.5626], ["C", 0.4985, 0.8314, 0.5623], ["C", 0.4986, 0.3297, 0.5616], ["C", 0.6658, 0.6657, 0.5657], ["C", 0.8302, 0.0007, 0.562], ["C", 0.665, 0.1653, 0.564], ["C", 0.8307, 0.5014, 0.5616], ["C", 0.999, 0.8333, 0.5623], ["C", 0.9983, 0.3324, 0.5606], ["Si", 0.167, 0.6662, 0.523], ["Si", 0.3336, 0.0001, 0.5222], ["Si", 0.1668, 0.1666, 0.5233], ["Si", 0.3327, 0.499, 0.5229], ["Si", 0.4994, 0.8328, 0.5224], ["Si", 0.4995, 0.3327, 0.5226], ["Si", 0.6666, 0.6661, 0.5237], ["Si", 0.8326, 0.0003, 0.5224], ["Si", 0.6665, 0.1666, 0.523], ["Si", 0.8326, 0.5006, 0.5227], ["Si", 0.9995, 0.8328, 0.5227], ["Si", 0.9996, 0.333, 0.5221], ["C", 0.1667, 0.5, 0.5096], ["C", 0.3333, 0.8333, 0.5096], ["C", 0.1667, 1.0, 0.5096], ["C", 0.3333, 0.3333, 0.5096], ["C", 0.5, 0.6667, 0.5096], ["C", 0.5, 0.1667, 0.5096], ["C", 0.6667, 0.5, 0.5096], ["C", 0.8333, 0.8333, 0.5096], ["C", 0.6667, 1.0, 0.5096], ["C", 0.8333, 0.3333, 0.5096], ["C", 0.0, 0.6667, 0.5096], ["C", 0.0, 0.1667, 0.5096], ["Si", 0.1667, 0.5, 0.4698], ["Si", 0.3333, 0.8333, 0.4698], ["Si", 0.1667, 1.0, 0.4698], ["Si", 0.3333, 0.3333, 0.4698], ["Si", 0.5, 0.6667, 0.4698], ["Si", 0.5, 0.1667, 0.4698], ["Si", 0.6667, 0.5, 0.4698], ["Si", 0.8333, 0.8333, 0.4698], ["Si", 0.6667, 1.0, 0.4698], ["Si", 0.8333, 0.3333, 0.4698], ["Si", 0.0, 0.6667, 0.4698], ["Si", 0.0, 0.1667, 0.4698], ["C", 0.1667, 0.6667, 0.4565], ["C", 0.3333, 0.0, 0.4565], ["C", 0.1667, 0.1667, 0.4565], ["C", 0.3333, 0.5, 0.4565], ["C", 0.5, 0.8333, 0.4565], ["C", 0.5, 0.3333, 0.4565], ["C", 0.6667, 0.6667, 0.4565], ["C", 0.8333, 0.0, 0.4565], ["C", 0.6667, 0.1667, 0.4565], ["C", 0.8333, 0.5, 0.4565], ["C", 0.0, 0.8333, 0.4565], ["C", 0.0, 0.3333, 0.4565], ["Si", 0.1667, 0.6667, 0.4169], ["Si", 0.3333, 0.0, 0.4169], ["Si", 0.1667, 0.1667, 0.4169], ["Si", 0.3333, 0.5, 0.4169], ["Si", 0.5, 0.8333, 0.4169], ["Si", 0.5, 0.3333, 0.4169], ["Si", 0.6667, 0.6667, 0.4169], ["Si", 0.8333, 0.0, 0.4169], ["Si", 0.6667, 0.1667, 0.4169], ["Si", 0.8333, 0.5, 0.4169], ["Si", 0.0, 0.8333, 0.4169], ["Si", 0.0, 0.3333, 0.4169], ["C", 1.0, 0.5, 0.4038], ["C", 0.1667, 0.8333, 0.4038], ["C", 0.0, 0.0, 0.4038], ["C", 0.1667, 0.3333, 0.4038], ["C", 0.3333, 0.6667, 0.4038], ["C", 0.3333, 0.1667, 0.4038], ["C", 0.5, 0.5, 0.4038], ["C", 0.6667, 0.8333, 0.4038], ["C", 0.5, 1.0, 0.4038], ["C", 0.6667, 0.3333, 0.4038], ["C", 0.8333, 0.6667, 0.4038], ["C", 0.8333, 0.1667, 0.4038], ["Si", 1.0, 0.5, 0.364], ["Si", 0.1667, 0.8333, 0.364], ["Si", 0.0, 0.0, 0.364], ["Si", 0.1667, 0.3333, 0.364], ["Si", 0.3333, 0.6667, 0.364], ["Si", 0.3333, 0.1667, 0.364], ["Si", 0.5, 0.5, 0.364], ["Si", 0.6667, 0.8333, 0.364], ["Si", 0.5, 1.0, 0.364], ["Si", 0.6667, 0.3333, 0.364], ["Si", 0.8333, 0.6667, 0.364], ["Si", 0.8333, 0.1667, 0.364], ["C", 0.1667, 0.6667, 0.3508], ["C", 0.3333, 0.0, 0.3508], ["C", 0.1667, 0.1667, 0.3508], ["C", 0.3333, 0.5, 0.3508], ["C", 0.5, 0.8333, 0.3508], ["C", 0.5, 0.3333, 0.3508], ["C", 0.6667, 0.6667, 0.3508], ["C", 0.8333, 0.0, 0.3508], ["C", 0.6667, 0.1667, 0.3508], ["C", 0.8333, 0.5, 0.3508], ["C", 0.0, 0.8333, 0.3508], ["C", 0.0, 0.3333, 0.3508], ["H", 0.1667, 0.6667, 0.3283], ["H", 0.3333, 0.0, 0.3283], ["H", 0.1667, 0.1667, 0.3283], ["H", 0.3333, 0.5, 0.3283], ["H", 0.5, 0.8333, 0.3283], ["H", 0.5, 0.3333, 0.3283], ["H", 0.6667, 0.6667, 0.3283], ["H", 0.8333, 0.0, 0.3283], ["H", 0.6667, 0.1667, 0.3283], ["H", 0.8333, 0.5, 0.3283], ["H", 0.0, 0.8333, 0.3283], ["H", 0.0, 0.3333, 0.3283], ["Si", 0.0027, 0.505, 0.0013], ["Si", 0.1674, 0.8352, 0.0004], ["Si", 0.0011, 0.9995, 0.999], ["Si", 0.1643, 0.3348, 0.9988], ["Si", 0.3389, 0.6686, 0.9986], ["Si", 0.339, 0.169, 0.9996], ["Si", 0.4977, 0.4954, 0.9995], ["Si", 0.6657, 0.8325, 0.0012], ["Si", 0.5041, 0.9986, 0.9987], ["Si", 0.668, 0.3349, 0.0007], ["Si", 0.8319, 0.668, 0.0029], ["Si", 0.8382, 0.1705, 0.9989], ["C", 0.172, 0.6706, 0.0128], ["C", 0.3361, 0.0011, 0.0123], ["C", 0.1686, 0.1676, 0.0113], ["C", 0.3328, 0.4987, 0.012], ["C", 0.502, 0.8336, 0.0136], ["C", 0.5008, 0.3331, 0.0142], ["C", 0.6634, 0.6645, 0.0136], ["C", 0.8348, 0.0014, 0.0126], ["C", 0.6697, 0.1675, 0.0121], ["C", 0.8338, 0.5022, 0.0143], ["C", 0.0006, 0.8341, 0.0138], ["C", 0.0013, 0.3358, 0.0134], ["Si", 0.1682, 0.6676, 0.0525], ["Si", 0.3342, 0.0003, 0.0523], ["Si", 0.1669, 0.1667, 0.052], ["Si", 0.3329, 0.4995, 0.0522], ["Si", 0.5003, 0.8334, 0.0528], ["Si", 0.4998, 0.3331, 0.0531], ["Si", 0.6652, 0.6655, 0.0532], ["Si", 0.8335, 0.0006, 0.0525], ["Si", 0.6672, 0.1664, 0.0522], ["Si", 0.8331, 0.5002, 0.0534], ["Si", 0.0003, 0.8336, 0.0531], ["Si", 0.0002, 0.3336, 0.0527], ["C", 0.1667, 0.5, 0.066], ["C", 0.3333, 0.8333, 0.066], ["C", 0.1667, 1.0, 0.066], ["C", 0.3333, 0.3333, 0.066], ["C", 0.5, 0.6667, 0.066], ["C", 0.5, 0.1667, 0.066], ["C", 0.6667, 0.5, 0.066], ["C", 0.8333, 0.8333, 0.066], ["C", 0.6667, 1.0, 0.066], ["C", 0.8333, 0.3333, 0.066], ["C", 0.0, 0.6667, 0.066], ["C", 0.0, 0.1667, 0.066], ["Si", 0.1667, 0.5, 0.1058], ["Si", 0.3333, 0.8333, 0.1058], ["Si", 0.1667, 1.0, 0.1058], ["Si", 0.3333, 0.3333, 0.1058], ["Si", 0.5, 0.6667, 0.1058], ["Si", 0.5, 0.1667, 0.1058], ["Si", 0.6667, 0.5, 0.1058], ["Si", 0.8333, 0.8333, 0.1058], ["Si", 0.6667, 1.0, 0.1058], ["Si", 0.8333, 0.3333, 0.1058], ["Si", 0.0, 0.6667, 0.1058], ["Si", 0.0, 0.1667, 0.1058], ["C", 0.1667, 0.6667, 0.119], ["C", 0.3333, 0.0, 0.119], ["C", 0.1667, 0.1667, 0.119], ["C", 0.3333, 0.5, 0.119], ["C", 0.5, 0.8333, 0.119], ["C", 0.5, 0.3333, 0.119], ["C", 0.6667, 0.6667, 0.119], ["C", 0.8333, 0.0, 0.119], ["C", 0.6667, 0.1667, 0.119], ["C", 0.8333, 0.5, 0.119], ["C", 0.0, 0.8333, 0.119], ["C", 0.0, 0.3333, 0.119], ["Si", 0.1667, 0.6667, 0.1587], ["Si", 0.3333, 0.0, 0.1587], ["Si", 0.1667, 0.1667, 0.1587], ["Si", 0.3333, 0.5, 0.1587], ["Si", 0.5, 0.8333, 0.1587], ["Si", 0.5, 0.3333, 0.1587], ["Si", 0.6667, 0.6667, 0.1587], ["Si", 0.8333, 0.0, 0.1587], ["Si", 0.6667, 0.1667, 0.1587], ["Si", 0.8333, 0.5, 0.1587], ["Si", 0.0, 0.8333, 0.1587], ["Si", 0.0, 0.3333, 0.1587], ["C", 1.0, 0.5, 0.1718], ["C", 0.1667, 0.8333, 0.1718], ["C", 0.0, 0.0, 0.1718], ["C", 0.1667, 0.3333, 0.1718], ["C", 0.3333, 0.6667, 0.1718], ["C", 0.3333, 0.1667, 0.1718], ["C", 0.5, 0.5, 0.1718], ["C", 0.6667, 0.8333, 0.1718], ["C", 0.5, 1.0, 0.1718], ["C", 0.6667, 0.3333, 0.1718], ["C", 0.8333, 0.6667, 0.1718], ["C", 0.8333, 0.1667, 0.1718], ["Si", 1.0, 0.5, 0.2115], ["Si", 0.1667, 0.8333, 0.2115], ["Si", 0.0, 0.0, 0.2115], ["Si", 0.1667, 0.3333, 0.2115], ["Si", 0.3333, 0.6667, 0.2115], ["Si", 0.3333, 0.1667, 0.2115], ["Si", 0.5, 0.5, 0.2115], ["Si", 0.6667, 0.8333, 0.2115], ["Si", 0.5, 1.0, 0.2115], ["Si", 0.6667, 0.3333, 0.2115], ["Si", 0.8333, 0.6667, 0.2115], ["Si", 0.8333, 0.1667, 0.2115], ["C", 0.1667, 0.6667, 0.2248], ["C", 0.3333, 0.0, 0.2248], ["C", 0.1667, 0.1667, 0.2248], ["C", 0.3333, 0.5, 0.2248], ["C", 0.5, 0.8333, 0.2248], ["C", 0.5, 0.3333, 0.2248], ["C", 0.6667, 0.6667, 0.2248], ["C", 0.8333, 0.0, 0.2248], ["C", 0.6667, 0.1667, 0.2248], ["C", 0.8333, 0.5, 0.2248], ["C", 0.0, 0.8333, 0.2248], ["C", 0.0, 0.3333, 0.2248], ["H", 0.1667, 0.6667, 0.2472], ["H", 0.3333, 0.0, 0.2472], ["H", 0.1667, 0.1667, 0.2472], ["H", 0.3333, 0.5, 0.2472], ["H", 0.5, 0.8333, 0.2472], ["H", 0.5, 0.3333, 0.2472], ["H", 0.6667, 0.6667, 0.2472], ["H", 0.8333, 0.0, 0.2472], ["H", 0.6667, 0.1667, 0.2472], ["H", 0.8333, 0.5, 0.2472], ["H", 0.0, 0.8333, 0.2472], ["H", 0.0, 0.3333, 0.2472], ["Si", 0.8423, 0.0204, 0.6246], ["Ga", 0.696, 0.3297, 0.8335], ["O", 0.9708, 0.8479, 0.6551], ["O", 0.5852, 0.2359, 0.7137], ["O", 0.6742, 0.8184, 0.9661], ["N", 0.7421, 0.2735, 0.7668], ["O", 0.6663, 0.88, 0.6126], ["O", 0.1304, 0.106, 0.8026], ["O", 0.9961, 0.4831, 0.8739], ["N", 0.9769, 0.9698, 0.9633], ["O", 0.7478, 0.7345, 0.8404], ["O", 0.0181, 0.1534, 0.9211], ["O", 0.7464, 0.2944, 0.8985], ["O", 0.146, 0.3526, 0.61], ["O", 0.9305, 0.8128, 0.7987], ["O", 0.4053, 0.9423, 0.7087], ["N", 0.666, 0.3539, 0.9649], ["O", 0.7809, 0.0897, 0.8353], ["Si", 0.324, 0.7955, 0.8339], ["Si", 0.8987, 0.681, 0.6447], ["Si", 0.0034, 0.262, 0.9435], ["O", 0.2811, 0.8605, 0.8071], ["Ga", 0.2699, 0.8763, 0.7701], ["O", 0.8185, 0.7297, 0.7478], ["Si", 0.722, 0.7454, 0.724], ["O", 0.1029, 0.0908, 0.6825], ["O", 0.4643, 0.9572, 0.6112], ["O", 0.8591, 0.1596, 0.7366], ["O", 0.1444, 0.3294, 0.9644], ["O", 0.1799, 0.8561, 0.6083], ["Ga", 0.5639, 0.6812, 0.8295], ["O", 0.3147, 0.7281, 0.7533], ["Ga", 0.2403, 0.4553, 0.8412], ["O", 0.0184, 0.3912, 0.6577], ["Si", 0.1272, 0.1208, 0.8376], ["Si", 0.4446, 0.3371, 0.8442], ["Ga", 0.4492, 0.8288, 0.9416], ["O", 0.3498, 0.5419, 0.73], ["N", 0.5281, 0.6276, 0.79], ["Si", 0.3152, 0.9814, 0.6256], ["N", 0.8598, 0.1778, 0.6127], ["O", 0.994, 0.5181, 0.9679], ["N", 0.5047, 0.8334, 0.8295], ["Si", 0.2186, 0.5874, 0.7312], ["N", 0.0362, 0.9473, 0.8499], ["O", 0.1162, 0.2049, 0.7505], ["N", 0.9771, 0.4819, 0.6089], ["Si", 0.2035, 0.2671, 0.6863], ["O", 0.6724, 0.9949, 0.7841], ["N", 0.3133, 0.88, 0.8636], ["Si", 0.4624, 0.0841, 0.7258], ["N", 0.0799, 0.2606, 0.8415], ["O", 0.093, 0.3067, 0.7028], ["O", 0.8371, 0.8558, 0.7008], ["N", 0.3702, 0.6632, 0.6122], ["Si", 0.4895, 0.8221, 0.6268], ["O", 0.9572, 0.9856, 0.6091], ["Ga", 0.6905, 0.4163, 0.6775], ["O", 0.6507, 0.3375, 0.6094], ["O", 0.494, 0.4712, 0.9649], ["Si", 0.5086, 0.3347, 0.9519], ["O", 0.1567, 0.8475, 0.966], ["Si", 0.0188, 0.5194, 0.6785], ["Si", 0.5826, 0.2663, 0.8943], ["Ga", 0.9395, 0.4347, 0.7803], ["O", 0.5848, 0.1334, 0.8168], ["N", 0.4178, 0.0656, 0.7591], ["N", 0.0652, 0.4453, 0.7471], ["Si", 0.4155, 0.9167, 0.8937], ["Si", 0.6259, 0.0009, 0.8185], ["O", 0.5119, 0.9881, 0.9651], ["Si", 0.8161, 0.8203, 0.9533], ["O", 0.7434, 0.5827, 0.6589], ["N", 0.4266, 0.4899, 0.8446], ["N", 0.5889, 0.3427, 0.8621], ["N", 0.1968, 0.6053, 0.834], ["Si", 0.0372, 0.2812, 0.7344], ["O", 0.8515, 0.0105, 0.6577], ["Ga", 0.777, 0.3289, 0.7284], ["Si", 0.4419, 0.4574, 0.725], ["Si", 0.9439, 0.9502, 0.6758], ["O", 0.3667, 0.1877, 0.9649], ["O", 0.8219, 0.6757, 0.9665], ["O", 0.5342, 0.8742, 0.9048], ["Si", 0.9147, 0.7915, 0.833], ["O", 0.8945, 0.5611, 0.9163], ["O", 0.8616, 0.1825, 0.9643], ["Ga", 0.3308, 0.4792, 0.6289], ["O", 0.2693, 0.3801, 0.7908], ["Ga", 0.5365, 0.2113, 0.7844], ["O", 0.5218, 0.3354, 0.9179], ["O", 0.2679, 0.367, 0.6595], ["Ga", 0.321, 0.8103, 0.6806], ["N", 0.2909, 0.1816, 0.853], ["O", 0.8981, 0.5748, 0.776], ["O", 0.0974, 0.8265, 0.7549], ["Si", 0.9096, 0.4304, 0.903], ["O", 0.8645, 0.6789, 0.611], ["N", 0.9533, 0.2192, 0.79], ["Si", 0.9402, 0.7395, 0.7698], ["O", 0.6234, 0.8114, 0.7348], ["N", 0.1808, 0.6269, 0.6977], ["O", 0.4808, 0.8224, 0.6597], ["Ga", 0.209, 0.9849, 0.8709], ["Ga", 0.8366, 0.5089, 0.9517], ["O", 0.4674, 0.4007, 0.7549], ["O", 0.3592, 0.6733, 0.9651], ["Si", 0.1218, 0.2263, 0.7843], ["Si", 0.9918, 0.3557, 0.6244], ["O", 0.3025, 0.9397, 0.6573], ["Si", 0.9282, 0.2372, 0.8261], ["O", 0.8489, 0.8536, 0.9203], ["N", 0.4708, 0.4469, 0.6124], ["N", 0.3618, 0.1489, 0.6127], ["Si", 0.797, 0.1441, 0.7694], ["O", 0.3461, 0.3135, 0.7062], ["O", 0.4781, 0.0938, 0.8958], ["N", 0.2961, 0.8301, 0.9206], ["O", 0.5257, 0.2982, 0.6585], ["N", 0.8537, 0.433, 0.6964], ["Si", 0.1981, 0.8893, 0.934], ["Si", 0.0213, 0.5537, 0.8432], ["Si", 0.45, 0.4459, 0.7875], ["O", 0.6026, 0.5754, 0.7123], ["N", 0.8983, 0.3905, 0.8234], ["O", 0.9614, 0.6648, 0.84], ["O", 0.9958, 0.3757, 0.9225], ["N", 0.5124, 0.3474, 0.8073], ["Si", 0.0114, 0.0018, 0.9271], ["Ga", 0.4929, 0.7262, 0.7629], ["O", 0.0133, 0.6354, 0.6568], ["Si", 0.5043, 0.3154, 0.6257], ["N", 0.1449, 0.9781, 0.913]]}, "definitions": "The barrier for holes is the channel's valence edge less the insulator's, and that for electrons is the insulator's conduction edge less the channel's. By our own rule, the glass's valence edge passes over one filled level for every 20 anions, which in oxides usually puts it 0.2 to 0.7 eV under the highest, and with nitrogen can put it further. Its conduction edge passes over up to as many empty levels that are spread over fewer than ten atoms.", "run_times": ["r²SCAN and HSE06 on the channel's crystal (8 atoms): 8 s on 16 vCPUs (Intel Xeon).", "melt, quench and vibrations of the glass with PET-MAD, 6 runs (123 atoms): 2,145 to 3,449 s each on 4 vCPUs (AMD EPYC).", "r²SCAN relaxation of the glass in the DFT code, 6 runs (123 atoms): 153 to 529 s each on 16 vCPUs (AMD EPYC, Intel Xeon).", "levels of the glass in the DFT code, once with HSE06 and twice with dielectric-dependent PBE0, 6 runs (123 atoms): 252 to 461 s each on 16 vCPUs (AMD EPYC, Intel Xeon).", "melt and quench of the insulator on the channel with PET-MAD, 10 runs (301 atoms): 1,266 to 3,832 s each on 16 vCPUs (AMD EPYC, Intel Xeon).", "r²SCAN relaxation of the stack in the DFT code, 10 runs (397 atoms): 159 to 298 s each on 16 vCPUs (AMD EPYC, Intel Xeon)."]}